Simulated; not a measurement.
{"formula": "GeS", "space_group": "P2_1/m", "property": "point defect", "of": {"defect": "Cl on S's site"}, "method": {"name": "HSE06 supercell at one k-point, with the atoms held where r²SCAN+rVV10 left them after a search in PBEsol, and corrected for its size", "program": "VASP 6.6.1, with our DFT code for the band gap and the permittivities, and pydefect 0.10.1 for the correction"}, "notes": ["Charges from +1 to −1 were calculated, in a supercell of 48 atoms whose images lie 10.6 Å apart. There, at one mean-value k-point, away from Γ, VASP relaxed twelve defect structures with PBEsol, and then, with r²SCAN+rVV10, the best at each charge that the defect held. A relaxation stops, often at its first step in the second functional, once it is predicted to gain under 4 meV more in the first or 8 meV in the second, and that gain is counted. One that runs out of steps may have up to 50 meV left. The size correction (after Kumagai and Oba) uses a static permittivity of 10 to 40 by axis.", "Only the nearest neighbours are listed, so longer bonds may be left out.", "A shallow level's depth isn't the hybrid's own, since the model takes its mass and permittivity from the study in r²SCAN."], "caution": "Some of these results are doubtful; see the notes after them.", "values": {"host_band_gap_eV": 0.47, "stable_charges": [1, 0], "transition_levels": [{"charges": "+1/0", "above_valence_band_eV": 0.47, "below_conduction_band_eV": 0.0, "kind": "shallow donor"}]}, "structure": {"cell": {"a": 4.495, "b": 3.636, "c": 5.639, "beta": 110.66}, "sites": [["Ge", "2e", 0.2421, 0.25, 0.389], ["S", "2e", 0.1326, 0.25, 0.7771]], "relaxed_in": "r²SCAN+rVV10", "starting_structure": "a calculated one from the Alexandria database"}, "ground_state": {"method": "r²SCAN+rVV10", "program": "our DFT code", "energy_above_hull_meV_per_atom": 50, "magnetic_order": "none"}, "notes_on_the_results": {"notes": ["The perfect crystal gains by a distortion that a defect or a carrier set off in another calculation, so it is probably unstable at 0 K, and these numbers are for the undistorted form.", "VASP then ran HSE06 on three of the defect's structures and on the perfect cell, with the atoms held. Those are the states that were stable in r²SCAN or might become so, and the hybrid hasn't tested any other charge. The valence-band top is the perfect cell's highest level, moved by r²SCAN's step from its k-point to the true top, and the gap of 0.5 eV is HSE06's by our DFT code.", "As the Fermi level rises through the gap, the defect's charge goes from +1 to 0. (+1/0) is shallow: no deeper state of its electron was found, and a hydrogen-like model with a calculated band mass of 0.21 free-electron masses binds it by under 0.01 eV. No negative state was found to be stable in the gap (though the crossing (+1/−1) lies only 0.27 eV inside the conduction band).", "Counting from the valence-band top, the study from r²SCAN+rVV10's energies, in the same gap, has (+1/0) shallow, under 0.01 eV from the conduction-band bottom by a hydrogen-like model.", "At a charge of +1, it has 3 Ge at 2.54 to 3.06 Å, where S had 3 Ge at 2.42 Å.", "The remaining notes are on the crystal's structure and ground state.", "Another structure of this formula, a measured one (COD 2107064) in space group Pnma, whose strongest bonds, judged by their lengths, form layers, lies 30 meV per atom below the crystal.", "In r²SCAN+rVV10, a gap as narrow as this crystal's is often half the real one, or less."], "on_the_method": {"known_error": "Twenty donors' levels were 0.13 eV from measured ones on average, but the eight deeper than 0.1 eV were 0.3 off and the worst 1.2."}}, "run_times": {"this_property": ["Our DFT code, r²SCAN single point, 2 runs (4 atoms): 4 s (96 k-points) and 8 s (420 k-points) on 4 vCPUs (AMD EPYC).", "Our DFT code, r²SCAN single point with band energies, 4 runs (4 atoms, 270 k-points): from 5 s (bands at 20 k-points) to 10 s (bands at 390 k-points) on 4 vCPUs (AMD EPYC), summing to 29 s.", "Our DFT code, HSE06 single point with band energies, 3 runs (4 atoms, 180 k-points): from 54 s (bands at 5 k-points) to 69 s (bands at 10 k-points) on 16 vCPUs (AMD EPYC), summing to 3.0 min.", "Our DFT code, r²SCAN single point with band energies (4 atoms, 200 k-points, bands at 4 k-points): 6 s on 4 vCPUs (AMD EPYC).", "Our DFT code, r²SCAN DFPT Γ-point phonons, permittivity and Born charges with their ground state (4 atoms, 420 k-points, further k-points of its own for the field's response): 32 s on 16 vCPUs (AMD EPYC).", "pydefect, finite-size charge corrections, 19 runs: 2 to 3 s each on 4 vCPUs, summing to 40 s.", "Its runs, timed or not, include those on the perfect crystal, and the semilocal search for the defect's structures."]}}